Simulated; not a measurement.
{"formula": "NiI2", "space_group": "R-3m", "property": "relaxed structure and ground state", "method": {"name": "PBE+U (U = 6.2 eV on Ni)", "program": "dft", "in_general": "The crystal is relaxed with density functional theory in a plane-wave PAW code, using PBE+U, with spin. That is PBE, a GGA functional, with Dudarev's U of 2.4 eV on V, 2.8 eV on Cr, 3.9 eV on Mn, 3.5 eV on Fe, 3.32 eV on Co, 6.2 eV on Ni, 4.38 eV on Mo and 6.2 eV on W. DFT starts from a learned potential's guess (PET-MAD or PET-OMat) where that lies near the starting structure, and from the starting structure too where the guess goes far. A few collinear magnetic orders are tried wherever a moment survives, and the relaxation keeps the starting symmetry unless such an order, or an order of the orbitals, lowers it. All this is at 0 K, for perfectly ordered crystals, without zero-point energy, spin–orbit coupling or long-range dispersion forces. Each U acts on the metal's d orbitals, made orthogonal to its neighbours' orbitals. The values are those that Wang et al. use (2021, Sci. Rep. 11, 15496), but we refitted V's, Cr's and Fe's to measured enthalpies, since theirs act on other orbitals and are too strong on these. With a U the d electrons can settle in several states, so the DFT code searches for the lowest within the cell. Where its orbitals have less symmetry than the crystal, the atoms are free to follow.", "caveats": ["Spin–orbit coupling, which is left out, may narrow this gap. In our tests on 207 iodides, pooled over methods from PBE and r²SCAN to hybrids and G₀W₀, it took 0.2 eV off the gap in the median, and up to 0.5.", "The reference energies of O₂, F₂, Cl₂ and each metal with a U, and most values of U, were fitted to measured formation enthalpies, which may have included this crystal's."]}, "caution": "Some of these results are doubtful; see the notes after them.", "structure": {"cell": {"a": 4.015, "c": 23}, "sites": [["Ni", "3a", 0, 0, 0], ["I", "6c", 0, 0, 0.2653]], "relaxed_in": "PBE+U (U = 6.2 eV on Ni)", "starting_structure": "a calculated one from the Materials Project", "before_relaxation": {"space_group": "R-3m", "cell": {"a": 3.955, "c": 21.024}, "sites": [["Ni", "3a", 0, 0, 0], ["I", "6c", 0, 0, 0.2605]]}}, "values": {"volume_Å3_per_atom": 35.68, "density_g_per_cm3": 4.85, "formation_energy_eV_per_atom": -0.203, "band_gap_eV": 1.54, "least_direct_gap_eV": 1.62, "magnetic_order": "antiferromagnetic", "net_spin_moment_μB_per_formula_unit": 0.0, "largest_atomic_spin_moment_μB": 1.56}, "notes_on_the_results": {"notes": ["Relaxed NiI₂: space group R-3m, 3 atoms in the primitive cell, 35.68 Å³ per atom, 4.85 g/cm³", "Neighbours: Ni has 6 I at 2.80 Å [NiI₆ octahedron]. I has 3 Ni at 2.80 Å.", "The strongest bonds, judged by their lengths, form layers, and the shortest contact between those is I–I at 5.09 Å.", "Formation energy: −0.203 eV per atom, from Ni's fitted energy and solid I₂ (space group Cmce).", "Magnetism: antiferromagnetic, with no net moment. Spins are parallel out to 6.95 Å, and opposed in all of the Ni–Ni pairs at 8.01 Å and in none at 8.03 Å. The spins form alternating (001) layers, 7.7 Å apart. The moments within atomic spheres, whose radii are about 0.4 of each atom's shortest bond and so grow with it, are Ni ±1.56, I ±0.14 μB.", "This is the lowest state found from ten collinear starts. On the structure relaxed from parallel spins, rougher runs with fewer k-points give the states these energies in meV per Ni, by the share of Ni–Ni pairs that are opposed: this order (none at 4.02 Å, none at 6.95 Å and all at 8.08 Å), −0.8; parallel, 0; 2/3 at 4.02 Å, 1/3 at 6.95 Å and 1/3 at 8.08 Å, +2.1; 2/3 at 4.02 Å, 2/3 at 6.95 Å and 1/3 at 8.08 Å, +9.8. With each relaxed and with the full k-points, this state lies 0.7 meV per Ni below parallel spins. The list leaves out further states, from +10.2 up.", "By our own fit to the orders' energies, the couplings compete. So a non-collinear order, which this search leaves out, is likely to be lower.", "Occupations of the d shells' natural orbitals, out of 1 for each spin, with U = 6.2 eV on Ni: Ni, majority 1.00 × 5 and minority 1.00 × 3, 0.24 × 2.", "Band gap (PBE+U): 1.54 eV, indirect. The least direct gap is 1.62 eV. That is in the zone of the magnetic cell, which is twice as large as the crystal's primitive cell and folds its bands. Spin–orbit coupling, which is left out, may narrow this gap. In our tests on 207 iodides, pooled over methods from PBE and r²SCAN to hybrids and G₀W₀, it took 0.2 eV off the gap in the median, and up to 0.5."]}, "run_times": {"this_calculation": ["PBE+U single point, 14 runs: from 2 s (3 atoms, 64 k-points, spin-polarised, light settings) to 20 s (6 atoms, 64 k-points, spin-polarised, light settings) on 4 vCPUs, summing to 1.9 min.", "PBE+U relaxation, 6 runs (spin-polarised): from 8 s (6 atoms, 49 k-points, 4 steps) to 47 s (3 atoms, 100 k-points, 15 steps) on 4 vCPUs (AMD EPYC), summing to 2.4 min.", "PBE+U single point with band energies, 3 runs (6 atoms, 200 k-points, spin-polarised): from 12 s (bands at 31 k-points) to 35 s (bands at 47 k-points) on 4 vCPUs, summing to 60 s.", "Together these used 21 vCPU-minutes."]}}